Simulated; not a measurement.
{"formula": "Y6Ru2Ag", "space_group": "Immm", "property": "relaxed structure and formation energy", "method": {"name": "r²SCAN", "program": "dft", "known_error": "On alloys and other crystals with few anions or none in our tests, it missed measured formation enthalpies by 0.05 eV per atom and volumes by 1.5% on average. Its competing phases and elements may have used any of our builds. Put on one zero, their energies agreed within 0.13 meV per atom in nine of ten, but about one magnetic run in fifty ended in another state."}, "notes": ["A learned potential took the relaxation's first steps, and DFT finished it. No distortion of lower symmetry was looked for, except any that an order of spins or orbitals brings, so the crystal may be unstable against one.", "The hull is built from a list of measured and predicted phases of these elements, in the same method. Most of those were relaxed by a learned potential and then loosely by DFT, which in a few left the potential's cell as it was.", "In our tests the cohesive energies of 22 transition metals missed by 0.4 eV per atom on average, and a compound carries its elements' errors in proportion.", "The states at the Fermi level are averaged over about 0.1 eV.", "A label such as Y1 counts that element's sites, in the structure's order.", "The formation energy is relative to hcp Y (ferromagnetic in r²SCAN, unlike the real metal; the moments lower that metal by about 40 meV per Y atom), hcp Ru and fcc Ag.", "Our list of phases has no other structure of this formula, so none was compared."], "structure": {"cell": {"a": 9.396, "b": 9.555, "c": 10.28}, "sites": [["Y", "8l", 0, 0.3042, 0.2412], ["Y", "8m", 0.1826, 0, 0.172], ["Y", "8n", 0.2798, 0.3197, 0], ["Ru", "4g", 0, 0.1774, 0], ["Ru", "4i", 0, 0, 0.3773], ["Ag", "2b", 0, 0.5, 0.5], ["Ag", "2d", 0.5, 0, 0.5]], "relaxed_in": "r²SCAN", "before_relaxation": {"source": "a calculated one from the Alexandria database", "space_group": "Immm", "cell": {"a": 9.406, "b": 9.517, "c": 10.373}, "sites": [["Y", "8l", 0, 0.3026, 0.2418], ["Y", "8m", 0.1847, 0, 0.1713], ["Y", "8n", 0.2803, 0.3189, 0], ["Ru", "4g", 0, 0.177, 0], ["Ru", "4i", 0, 0, 0.3759], ["Ag", "2b", 0, 0.5, 0.5], ["Ag", "2d", 0.5, 0, 0.5]]}}, "values": {"formation_energy_eV_per_atom": -0.283, "energy_above_hull_meV_per_atom": 39, "cohesive_energy_eV_per_atom": 4.75, "band_gap_eV": 0.0, "states_at_fermi_level_per_eV_per_atom": 0.86, "unenhanced_sommerfeld_coefficient_mJ_per_K2_per_mol_of_atoms": 2.02, "density_g_per_cm3": 6.07, "volume_Å3_per_atom": 25.64, "magnetic_order": "none", "dimensions_of_bonding": 3, "is_polar": false, "nearest_neighbours_Å": {"Ru–Ru": 2.52, "Y–Ru": 2.72, "Ru–Ag": 3.08, "Y–Ag": 3.11}, "neighbours": {"Y1": "2 Ru at 2.76 and 3.23 Å, 2 Ag at 3.11 and 3.25 Å and 8 Y at 3.45 to 3.63 Å", "Y2": "3 Ru (1 at 2.72 and 2 at 2.99 Å), 10 Y at 3.43 to 3.80 Å and 1 Ag at 3.47 Å", "Y3": "3 Ru (1 at 2.96 and 2 at 2.97 Å), 2 Ag at 3.14 and 3.69 Å and 9 Y at 3.45 to 3.80 Å", "Ru1": "8 Y (2 at 2.76, 2 at 2.96 and 4 at 2.99 Å), 1 Ag at 3.08 Å and 1 Ru at 3.39 Å", "Ru2": "1 Ru at 2.52 Å and 8 Y (2 at 2.72, 4 at 2.97 and 2 at 3.23 Å)", "Ag1": "12 Y (4 at 3.25, 4 at 3.47 and 4 at 3.69 Å) [icosahedron]", "Ag2": "2 Ru at 3.08 Å and 8 Y (4 at 3.11 and 4 at 3.14 Å)"}, "lowest_mixture_of_other_formulas": [{"formula": "Y5Ru2", "space_group": "C2/c", "share_of_atoms": 0.778, "formation_energy_eV_per_atom": -0.323, "structure_is_from": "the Materials Project"}, {"formula": "YAg", "space_group": "Pm-3m", "share_of_atoms": 0.222, "formation_energy_eV_per_atom": -0.323, "structure_is_from": "the Materials Project"}], "energy_above_that_mixture_meV_per_atom": 39}, "notes_on_the_results": {"notes": ["No lower state came from starting with parallel or opposed spins."]}, "run_times": {"relaxation_and_ground_state": ["The learned potential PET-MAD, first guess at the structure, which DFT may not use (18 atoms): 10 s on 4 vCPUs (Intel Xeon).", "r²SCAN single point, 3 runs (18 atoms): from 25 s (72 k-points, light settings) to 99 s (3×3×3 k-mesh, spin-polarised) on 4 vCPUs (Intel Xeon), summing to 2.6 min.", "r²SCAN single point, 19 runs: from 9 s to 40 s (both of those: 18 atoms, 72 k-points, spin-polarised, light settings) on 16 vCPUs, summing to 6.0 min.", "r²SCAN relaxation (18 atoms, 96 k-points, 6 steps): 13 s on 16 vCPUs (AMD EPYC).", "r²SCAN single point with band energies (18 atoms, 96 k-points, bands at 107 k-points): 21 s on 16 vCPUs (AMD EPYC).", "Together these used 1.9 vCPU-hours."]}}